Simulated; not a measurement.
{"formula": "CuAlO2", "space_group": "R-3m", "property": "relaxed structure and ground state", "method": {"name": "r²SCAN", "program": "dft", "in_general": "The crystal is relaxed with density functional theory in a plane-wave PAW code, using r²SCAN, a meta-GGA functional, with spin. DFT starts from a learned potential's guess (PET-MAD or PET-OMat) where that lies near the starting structure, and from the starting structure too where the guess goes far. A few collinear magnetic orders are tried wherever a moment survives, and the relaxation keeps the starting symmetry unless such an order lowers it. All this is at 0 K, for perfectly ordered crystals, without zero-point energy, spin–orbit coupling, a Hubbard U or long-range dispersion forces.", "caveats": ["r²SCAN binds monovalent Cu in oxides too weakly against divalent Cu and the metal, by about 0.1 eV for each Cu atom in our test against measurement. So it makes Cu₂O unstable against CuO and Cu, though the real one is stable."]}, "notes": ["r²SCAN binds monovalent Cu in oxides too weakly against divalent Cu and the metal, by about 0.1 eV for each Cu atom in our test against measurement. So it makes Cu₂O unstable against CuO and Cu, though the real one is stable."], "structure": {"cell": {"a": 2.845, "c": 16.943}, "sites": [["Cu", "3a", 0, 0, 0], ["Al", "3b", 0, 0, 0.5], ["O", "6c", 0, 0, 0.1098]], "relaxed_in": "r²SCAN", "starting_structure": "a calculated one from the Materials Project", "before_relaxation": {"space_group": "R-3m", "cell": {"a": 2.842, "c": 16.943}, "sites": [["Cu", "3a", 0, 0, 0], ["Al", "3b", 0, 0, 0.5], ["O", "6c", 0, 0, 0.1099]]}}, "values": {"volume_Å3_per_atom": 9.9, "density_g_per_cm3": 5.14, "formation_energy_eV_per_atom": -2.287, "cohesive_energy_eV_per_atom": 5.58, "band_gap_eV": 2.24, "least_direct_gap_eV": 2.86, "magnetic_order": "none"}, "notes_on_the_results": {"notes": ["Relaxed CuAlO₂: space group R-3m, 4 atoms in the primitive cell, 9.90 Å³ per atom, 5.14 g/cm³", "Neighbours: Cu has 2 O at 1.86 Å (180° apart) and 6 Cu at 2.84 Å. Al has 6 O at 1.90 Å [AlO₆ octahedron, angles 83 to 97°]. O has 1 Cu at 1.86 Å and 3 Al at 1.90 Å. The shortest Al–Al distance is 2.84 Å and Cu–Al 3.27 Å.", "Formation energy: −2.287 eV per atom, from fcc Cu (space group Fm-3m), fcc Al (space group Fm-3m) and O₂ molecules.", "Magnetism: no moments survive from a start with parallel spins.", "Band gap (r²SCAN): 2.24 eV, indirect, from a point near k = (0.2, 0.4, 1) to Γ. The least direct gap is 2.86 eV, at a point near k = (0.46, 0, 1.02). Here k is in the reciprocal axes of the conventional cell."]}, "run_times": {"this_calculation": ["r²SCAN single point, 2 runs (4 atoms): 5 s (1,323 k-points) and 7 s (256 k-points, spin-polarised) on 4 vCPUs (Intel Xeon).", "r²SCAN relaxation (4 atoms, 256 k-points, 6 steps): 5 s on 4 vCPUs (Intel Xeon).", "r²SCAN single point with band energies, 2 runs (4 atoms, 256 k-points): 5 s (bands at 157 k-points) and 5 s (bands at 50 k-points) on 4 vCPUs (Intel Xeon).", "Together these used 1.8 vCPU-minutes."]}}